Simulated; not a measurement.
{"step": "MoO2Br2* + SiH3* → MoO2Br* + SiH3Br*", "face": "hexagonal MoSi₂(10-11)", "about": "Part of a network of reactions for the thermal atomic layer deposition of MoSi2 on itself. The slab was cut from the crystal at rev-vdW-DF2's lattice (a = 4.612, c = 6.600 Å), and is 6.8 Å thick, with its lowest 45% of atoms held and Si outermost. In rev-vdW-DF2 it had the lowest surface energy, by only 0.7%, of 24 endings of 6 low-index faces that aren't polar, each in its smallest cell, at chemical potentials midway between those of the film's equilibria with its two neighbouring solids. In rev-vdW-DF2's tests of this slab with Cl, CO and an adatom, a finer k-mesh than the energies' moved an energy of adsorption by up to 0.02 eV (1.5%), a wider cell (where the site was the same) by 0.02 eV (1.3%), and more held layers by 0.03 eV (2.0%), where the percentages are of those energies' mean size. The solid MoSi2 of a cycle's reactions is the usual form, against which this one's static energy is +0.028 eV an atom in rev-vdW-DF2. The film is taken to be this form of the crystal, though it may grow in another, or be amorphous.", "method": "Plane-wave PAW DFT in our DFT code. rev-vdW-DF2 made the structures and vibrations, from starts that learned potentials proposed, and r²SCAN+rVV10, optB88-vdW and RPBE are single points on those structures. optB88-vdW is close kin to rev-vdW-DF2, so their agreement shows little, and RPBE has no dispersion, so it binds large fragments too weakly. A star marks what is adsorbed. Each fragment is alone in its cell on a clean face, where a film that grows is crowded and rough. Energies are electronic, with no zero-point energy unless they say so. The slab is Mo18Si42, with its lowest 27 atoms held, in a cell of 1.07 nm² by 25 Å, with a dipole correction. Its k-mesh is 2×2 shifted for structures and 3×3 for energies, which are extrapolated from a Gaussian smearing of 0.2 eV. Each energy had a search for lower electronic states. rev-vdW-DF2's also tested for a magnet, and the other methods have spin only where it found one. Wavenumbers are with the slab held still, so by the reduced mass the stretch of a bond to one of its atoms is too low, by up to about half where that atom is much the lighter. Reactants and products are each at their lowest found, and apart, from runs that aren't among those timed here. For a metal complex that any cycle doses, a whole silane, H2, O2, O3 and N2O, that is only among the forms in which it lands from the gas. Atoms count as bonded within 1.22 times the sum of their covalent radii plus 0.1 Å, and hollows of different stacking aren't told apart.", "search": "The learned potential PET-MAD began 18 scans and 40 guesses with the bonds half made, and refined the lowest, which it also tried at 24 other places. Another learned potential climbed from 32 copies of the lowest tops. DFT tried 2 of the lowest paths, and a lower one may exist. Moves between sites and conformers are taken to be faster than the step. One calculator jumped between all these structures, which is the likely cause of any warning on its trajectory's energy.", "known_errors": ["Against 15 barriers of small molecules on Ru, Rh, Ir and NiAl, derived from measurements (three are those of functionals that match molecular beams, one of them RPBE), the mean absolute error was 0.41 eV (46% of the mean size) in rev-vdW-DF2, 0.50 (55%) in r²SCAN+rVV10, 0.35 (39%) in optB88-vdW and 0.16 (18%) in RPBE. On average rev-vdW-DF2 put the 7 from the gas 0.56 eV (77%) too low, the 5 splittings on the surface 0.29 eV (31%) too low and the 3 recombinations 0.28 eV (22%) too high. In rev-vdW-DF2, 29 differences between them of over 0.2 eV (0.87 on average) were 58% off, and 86% had the right sign. So rev-vdW-DF2 missed our pass mark (0.2 eV and 25%, with differences under 50% off and 85% right in sign). RPBE met it. Trends between faces are barely tested. No measured case had a halogen, a precursor or a large ligand, or was on Mo or a silicide.", "In all 26 whole reactions that were checked against tabulated enthalpies (of metal halides, carbonyls and RuO₄), all four methods put the way from the gaseous precursor to the film too far uphill, by a mean 1.6 to 1.9 eV a molecule (47% to 57% of the mean size). Their spread doesn't show this error, and how it's shared among the steps is unknown.", "A random 162 steps were searched again on PET-MAD alone, about three times as hard and from another seed. In rev-vdW-DF2 its top was over 0.1 eV lower (about 14% of a typical barrier) in 24, and that much higher in 11. Only 10 of the lower ones were converged saddles that lead to the products, and those were at most 0.5 eV lower.", "As a test of the program alone, VASP made r²SCAN+rVV10 single points on the same structures for 1099 steps of smaller fragments without spin. Its barriers differed from our DFT code's by a mean 0.004 eV (0.6% of their mean size), and by at most 0.03."], "outcome": "The top is a saddle that was converged on DFT's forces, with a negative curvature along its mode. DFT relaxations from its two sides gave the structures before and after it. Those could stop at 0.05 eV/Å, so either may be a shelf and no true minimum.", "top_above_the_reactants_eV": {"rev-vdW-DF2": 1.47, "r²SCAN+rVV10": 1.73, "optB88-vdW": 1.35, "RPBE": 1.44, "range": "0.38 eV, 25% of their mean size (0.38 eV without RPBE)"}, "reaction_energy_eV": {"rev-vdW-DF2": 0.59, "r²SCAN+rVV10": 0.8, "optB88-vdW": 0.43, "RPBE": 0.2, "range": "0.60 eV, 119% of their mean size (0.37 eV without RPBE)", "signs": "agree"}, "rates": {"about": "By transition-state theory, at kT/h over the highest in free energy of the top and the two sides, with no tunnelling, diffusion or count of equivalent paths. Where two fragments meet, a constant is per site, and is to be multiplied by both coverages. The adsorbate's atoms vibrate harmonically on a rigid slab, with imaginary modes and those under 50 cm⁻¹ raised to that, which understates the entropy of what is loosely bound.", "°C": [200, 300, 400], "forward": {"rev-vdW-DF2_zero_point_change_to_the_top_eV": 0.03, "rev-vdW-DF2_prefactor_over_the_top_at_300_°C_per_s": "6.9e+12", "log10_rate_constant_per_s": {"rev-vdW-DF2": [-3.2, -0.3, 1.6], "r²SCAN+rVV10": [-6.0, -2.7, -0.3], "optB88-vdW": [-1.9, 0.7, 2.5], "RPBE": [-2.8, -0.1, 1.8], "range": [4.1, 3.4, 2.8], "range_without_RPBE": [4.1, 3.4, 2.8]}}, "backward": {"rev-vdW-DF2_zero_point_change_to_the_top_eV": -0.01, "rev-vdW-DF2_prefactor_over_the_top_at_300_°C_per_s": "2.6e+11", "log10_rate_constant_per_s": {"rev-vdW-DF2": [2.3, 3.9, 5.0], "r²SCAN+rVV10": [1.7, 3.4, 4.6], "optB88-vdW": [1.8, 3.5, 4.6], "RPBE": [-1.6, 0.7, 2.3], "range": [3.9, 3.2, 2.7], "range_without_RPBE": [0.6, 0.5, 0.4]}}}, "in_rev-vdW-DF2": {"apart": {"MoO2Br2*": "Mo to 2 Mo and 3 Si; Br to 1 Si; O to 1 Mo and 1 Si; O to 1 Si", "SiH3*": "Si to 1 Mo and 1 Si; H to 1 Mo", "MoO2Br*": "Mo to 2 Mo and 3 Si; O to 1 Si; O to 1 Mo and 1 Si", "SiH3Br*": "no bond to the slab"}, "along_the_path": {"before": {"eV_against_the_top_on_the_structures_mesh": -0.5, "parting_Mo1–Br3_Å": 2.47, "forming_Br3–Si6_Å": 3.29, "bonded": "Mo to 2 Mo and 2 Si; Br to 1 Si; O to 1 Mo and 1 Si; O to 1 Si; Si to 1 Si"}, "top": {"eV_against_the_top_on_the_structures_mesh": 0.0, "parting_Mo1–Br3_Å": 2.69, "forming_Br3–Si6_Å": 2.53, "bonded": "Mo to 2 Mo and 2 Si; O to 1 Mo and 1 Si; O to 1 Si; Si to 1 Si"}, "after": {"eV_against_the_top_on_the_structures_mesh": -0.79, "parting_Mo1–Br3_Å": 4.3, "forming_Br3–Si6_Å": 2.24, "bonded": "Mo to 2 Mo and 3 Si; O to 1 Mo and 1 Si; O to 1 Si"}}, "at_the_top": {"bonds_to_the_slab_Å": {"Mo1–Si(s)": [2.51, 3.15], "Mo1–Mo(s)": [2.87, 2.98], "O4–Si(s)": [1.74], "O4–Mo(s)": [2.14], "O5–Si(s)": [1.67], "Si6–Si(s)": [2.77]}, "own_bonds_Å": {"Mo1–Br2": 2.5, "Mo1–Br3": 2.69, "Mo1–O4": 1.95, "Mo1–O5": 1.94, "Br3–Si6": 2.53, "Si6–H7": 1.49, "Si6–H8": 1.5, "Si6–H9": 1.49}, "bader_charge_e": -1.82, "bader_charges_e": {"Mo1": 1.36, "Br2": -0.44, "Br3": -0.5, "O4": -1.31, "O5": -1.31, "Si6": 2.3, "H7": -0.64, "H8": -0.65, "H9": -0.63}, "work_function_eV": {"clean": 5.07, "with_it": 5.14}, "d_band_centre_of_the_bonded_atoms_when_clean_eV": -0.19, "largest_move_of_a_slab_atom_Å": 0.56, "wavenumbers_cm-1": "187i 37 50 71 84 91 95 121 169 175 185 222 241 272 332 429 472 527 596 624 637 831 849 985 2090 2131 2177", "structure_Å": "Mo1 0.00 0.00 1.02; Br2 0.47 1.83 2.66; Br3 1.47 -1.49 2.72; O4 -1.69 0.82 0.52; O5 -0.94 -1.70 0.96; Si6 3.82 -0.59 2.48; H7 3.97 -0.98 3.92; H8 5.15 -0.91 1.89; H9 3.48 0.86 2.35; Mo(s) 0.74 -1.10 -1.65; Mo(s) -0.71 1.73 -1.16; Si(s) 1.74 1.06 -0.45; Si(s) -1.45 -2.36 -0.49; Si(s) -3.28 0.26 0.10; Si(s) 2.88 -1.34 -0.02"}}, "notes": ["SiH3Br* is taken as it lands from the gas, with no full bond from its Si to the slab. A form with one may be much lower, and may be the one in which it lands on another face."], "run_times": ["a search for a fragment's poses with the learned potential PET-MAD (65 atoms): 764 s on 16 vCPUs (Intel Xeon).", "a search for a step's saddles with the learned potential PET-MAD (69 atoms): 1,834 s on 16 vCPUs (Intel Xeon).", "rev-vdW-DF2 search for a saddle and its ends in our DFT code, with the learned potential PET-MAD choosing the steps, 3 runs (69 atoms): 535 to 893 s each on 16 vCPUs (AMD EPYC, Intel Xeon).", "rev-vdW-DF2 relaxation of a slab in our DFT code (60 atoms): 35 s on 16 vCPUs (Intel Xeon).", "rev-vdW-DF2 single point on a slab in our DFT code, with a search for lower electronic states, 3 runs (60 to 69 atoms): 21 to 470 s each on 16 vCPUs (AMD EPYC, Intel Xeon).", "r²SCAN+rVV10 single point on a slab in our DFT code, with a search for lower electronic states, 2 runs (60 to 69 atoms): 94 to 175 s each on 16 vCPUs (Intel Xeon).", "optB88-vdW single point on a slab in our DFT code, with a search for lower electronic states, 2 runs (60 to 69 atoms): 38 to 108 s each on 16 vCPUs (Intel Xeon).", "RPBE single point on a slab in our DFT code, with a search for lower electronic states, 2 runs (60 to 69 atoms): 33 to 34 s each on 16 vCPUs (AMD EPYC, Intel Xeon).", "searches for saddles and their ends with a learned potential, and not DFT (69 atoms): 52 s on one shared H100.", "rev-vdW-DF2 relaxation of a held top in our DFT code, with the learned potential PET-MAD choosing the steps (69 atoms): 256 s on 16 vCPUs (Intel Xeon).", "rev-vdW-DF2 force constants of an adsorbate by finite differences in our DFT code, 2 runs (69 atoms): 211 to 230 s each on 16 vCPUs (AMD EPYC)."]}